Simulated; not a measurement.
{"formula": "As2Se3", "space_group": "R-3m", "property": "Raman spectrum", "method": {"name": "harmonic modes at Γ, from force constants by displacements in r²SCAN+rVV10, and Born charges and Raman tensors by perturbation theory in r²SCAN, with Placzek's formula for a powder's areas at 532 nm and 300 K, off resonance", "program": "The DFT code, with our own scripts for the modes, their symmetries and their areas", "known_error": "In our tests on 40 insulators, half of 110 measured Raman lines were met within 1.4%, and nine in ten within 7%."}, "notes": ["Strongest means of largest area. Widths aren't calculated, and a narrow line may stand taller.", "Only a few kinds of bond are examined in naming a mode's motion, so it may also stretch others.", "Wavevectors q are in the reciprocal axes of the conventional cell."], "caution": "Some of these results are doubtful; see the notes after them.", "structure": {"cell": {"a": 3.772, "c": 28.113}, "sites": [["As", "6c", 0, 0, 0.3956], ["Se", "3a", 0, 0, 0], ["Se", "6c", 0, 0, 0.2193]], "relaxed_in": "r²SCAN+rVV10", "starting_structure": "a calculated one from the Open Quantum Materials Database"}, "values": {"lines_allowed_by_symmetry": 4, "strongest_line_cm-1": null, "strongest_line_percent_of_area": null, "strongest_line_efficiency_1e-9_per_cm_per_sr": null, "total_efficiency_1e-9_per_cm_per_sr": null, "lines": [{"frequency_cm-1": 63, "symmetry": "Eg", "area_percent_of_strongest": null, "kinetic_energy_and_motion": "As 65%, Se 35%"}, {"frequency_cm-1": 102, "symmetry": "A1g", "area_percent_of_strongest": null, "kinetic_energy_and_motion": "Se 63%, As 37%"}, {"frequency_cm-1": 152, "symmetry": "Eg", "area_percent_of_strongest": null, "kinetic_energy_and_motion": "Se 65%, As 35%"}, {"frequency_cm-1": 256, "symmetry": "A1g", "area_percent_of_strongest": null, "kinetic_energy_and_motion": "As 63%, Se 37%; stretches As–Se"}], "optical_modes_by_where_symmetry_allows_them": {"Raman": "2A1g + 2Eg", "infrared": "2A2u + 2Eu"}, "mean_electronic_permittivity": 27.82}, "measured": ["Measured on As2Se3 (phase not stated): electronic permittivity 10.5 (along a, 300 K).", "Measured on As2Se3 (phase not stated): electronic permittivity 8.8 (along c, 300 K)."], "ground_state": {"method": "r²SCAN+rVV10", "program": "dft", "energy_above_hull_meV_per_atom": 36, "magnetic_order": "none"}, "notes_on_the_results": {"notes": ["In r²SCAN+rVV10 the least direct gap is only 0.57 eV, under our limit of 0.7 eV, below which a response of third order depends strongly on the gap, and may not be converged. So the lines' areas are unsettled, and nothing that rests on them counts as a value.", "By the unsettled areas, the line of largest area, at 152 cm⁻¹ and of symmetry Eg, has an efficiency of 936612 × 10⁻⁹ per cm and steradian, and 66% of the area of all the lines. Together, they have 1421195 × 10⁻⁹ per cm and steradian.", "For the three strongest lines by the unsettled areas, the sites with at least 15% of the kinetic energy are: Se2 (65%) and As (35%) in the Eg line at 152 cm⁻¹; As (65%) and Se2 (35%) in the Eg line at 63 cm⁻¹; Se2 (63%) and As (37%) in the A1g line at 102 cm⁻¹. An element's sites are numbered in the structure's order.", "With a least direct gap of only 0.57 eV in r²SCAN+rVV10, the Raman strengths are rough, and in our test a gap of 1.2 eV gave ZnO the wrong strongest line. They grow fast as a gap narrows, so any error in the gap shows in them, and a laser of 2.33 eV that is near the real gap, or above it, gives other strengths, by resonance.", "The polar mode at 22 cm⁻¹ is so soft that a small error in the forces would move it far.", "Its harmonic spectrum, by frozen waves, has a mode of 56i cm⁻¹ at q = (0, 1/2, 1), so the crystal may distort at 0 K, and all of this is for the undistorted structure.", "The remaining notes are on the crystal's structure and ground state.", "The crystal lies 36 meV per atom above another structure of this formula, a measured one (COD 9011471) in space group P2_1/c.", "At its size, the gap in r²SCAN+rVV10 is typically 20 to 40% too narrow, by our tests, and can be under half the real one."]}, "run_times": {"this_property": ["r²SCAN+rVV10 finite-difference Γ-point phonons with their ground state, 2 runs (5 atoms): 25 s (432 k-points) and 68 s (1,728 k-points) on 16 vCPUs (AMD EPYC).", "r²SCAN DFPT permittivity and Born charges with their ground state (5 atoms, 432 k-points, further k-points of its own for the field's response): 84 s on 16 vCPUs (Intel Xeon).", "r²SCAN DFPT Raman tensors and χ⁽²⁾ with their ground state (5 atoms, 6×6×6 k-mesh, 14×14×14 k-mesh for the density and further k-points of its own for the field's response): 4.2 min on 16 vCPUs (AMD EPYC).", "Together these used 1.9 vCPU-hours."]}}